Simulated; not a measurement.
{"formula": "K4CoMo4O15", "space_group": "P-1", "property": "band gap and magnetic moments under pressure", "method": {"name": "r²SCAN+U (U = 2.3 eV on Co and 2.7 eV on Mo), from cells of slightly less and more volume with the shape and atoms relaxed, at 0 K", "program": "dft", "known_error": "In our tests of r²SCAN on nine mostly stiff crystals without moments, the gap's dE/d ln V was on average 1.0 eV from the measured one and its dE/dP 7 meV per GPa, though a soft crystal's error per GPa can be many times that, and those tests say nothing of a magnet's slopes."}, "notes": ["The remaining notes are on the crystal's structure and ground state.", "The crystal's structure is within 0.1 Å of space group P-3.", "In our tests on oxides, the gap in r²SCAN with a U missed measured ones by 0.5 eV on average, and was about as often too wide as too narrow.", "r²SCAN+U can choose the wrong magnetic order, or give one to a crystal that really has none.", "With a U, an order of the d orbitals can distort a crystal far more than it really does."], "structure": {"cell": {"a": 8.163, "b": 10.295, "c": 10.299, "alpha": 119.96, "beta": 90.04, "gamma": 90}, "sites": [["K", "1a", 0, 0, 0], ["K", "1d", 0.5, 0, 0], ["K", "2i", 0.1381, 0.0926, 0.6973], ["K", "2i", 0.139, 0.3033, 0.3962], ["K", "2i", 0.1388, 0.6047, 0.9075], ["Co", "2i", 0.4717, 0.3316, 0.6663], ["Mo", "2i", 0.1457, 0.6665, 0.3335], ["Mo", "2i", 0.3645, 0.3411, 0.014], ["Mo", "2i", 0.3643, 0.9862, 0.3262], ["Mo", "2i", 0.3652, 0.6741, 0.6604], ["O", "2i", 0.054, 0.5197, 0.3454], ["O", "2i", 0.0539, 0.6547, 0.175], ["O", "2i", 0.0539, 0.825, 0.48], ["O", "2i", 0.2104, 0.2186, 0.0056], ["O", "2i", 0.2114, 0.7887, 0.7828], ["O", "2i", 0.2106, 0.994, 0.2114], ["O", "2i", 0.3406, 0.1476, 0.5084], ["O", "2i", 0.341, 0.3628, 0.8531], ["O", "2i", 0.342, 0.4919, 0.6391], ["O", "2i", 0.3442, 0.8146, 0.3352], ["O", "2i", 0.3448, 0.5215, 0.1857], ["O", "2i", 0.3448, 0.666, 0.48], ["O", "2i", 0.4402, 0.2606, 0.27], ["O", "2i", 0.441, 0.0096, 0.7386], ["O", "2i", 0.4413, 0.7292, 0.9909]], "relaxed_in": "r²SCAN+U (U = 2.3 eV on Co and 2.7 eV on Mo)", "starting_structure": "a measured one from the Crystallography Open Database"}, "values": {"gap_slope_with_pressure_meV_per_GPa": -39.5, "gap_slope_with_log_volume_eV": 1.61, "least_direct_gap_slope_with_log_volume_eV": 1.57, "log_moment_slope_with_log_volume": 0.0, "hydrostatic_bulk_modulus_GPa": 40.7}, "ground_state": {"method": "r²SCAN+U", "program": "dft", "energy_above_hull_meV_per_atom": 0, "band_gap_eV": 3.37, "magnetic_order": "antiferromagnetic"}, "notes_on_the_results": {"notes": ["With 2% less and more volume (steps of 0.02 in ln V), and the shape and atoms relaxed, in the same magnetic order, the pressure changes by +0.86 and −0.77 GPa, which is a bulk modulus of 40.7 GPa. Each 1% of volume changes a by 0.57%, b by 0.22% and c by 0.22%, and the angles too.", "The r²SCAN+U gap changes by −33 meV when squeezed and by +31 meV when stretched, so dE/d ln V is 1.61 eV and dE/dP is −39.5 meV per GPa.", "The least direct gap changes by −32 meV when squeezed and by +30 meV when stretched, so its dE/d ln V is 1.57 eV and its dE/dP is −38.6 meV per GPa.", "The integral of the spin density's size, which is 0.13 μB per atom, changes by −0.01% when squeezed and by +0.01% when stretched, so d ln m/d ln V is 0.00.", "The remaining notes are on the crystal's structure and ground state.", "The crystal's relaxation began in space group P-3 with 48 atoms in the primitive cell, and didn't keep that symmetry."]}, "run_times": {"this_property": ["r²SCAN+U relaxation in a fixed cell, 9 runs (48 atoms, 64 k-points, spin-polarised): from 5.5 min (1 step) to 19 min (6 steps) on 16 vCPUs, summing to 2.0 h.", "r²SCAN+U single point with band energies, 3 runs (48 atoms, 64 k-points, bands at 64 k-points, spin-polarised): 4.0 to 6.3 min each on 16 vCPUs (Intel Xeon), summing to 16 min.", "Together these used 35 vCPU-hours."]}}